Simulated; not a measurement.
{"formula": "AlV3O9", "space_group": "C2/c", "property": "point defect", "of": {"defect": "V vacancy", "site": ["V", "8f", 0.1248, 0.1031, 0.1823]}, "method": {"name": "HSE06 supercell at one k-point, with the atoms held where r²SCAN left them after a search in PBEsol, and corrected for its size", "program": "VASP 6.6.1, with our DFT code for the band gap and the permittivities, and pydefect 0.10.1 for the correction"}, "notes": ["VASP then ran HSE06 on six of the defect's structures and on the perfect cell, with the atoms held. Those are the states that were stable in r²SCAN or might become so, and the hybrid hasn't tested any other charge. The valence-band top is the perfect cell's highest level, moved by r²SCAN's step from its k-point to the true top, and the gap of 3.9 eV is HSE06's by our DFT code.", "Each charge's spin was chosen at a k-point that splits degenerate levels, and in PBEsol unless another came close there, so a higher one may be the true one. Only the nearest neighbours are listed, so longer bonds may be left out.", "The remaining notes are on the crystal's structure and ground state.", "In our tests on thirteen oxides of pentavalent V, the gap in r²SCAN was from 13% narrower than the measured one to 30% wider, and more often wider."], "caution": "Some of these results are doubtful; see the notes after them.", "values": {"host_band_gap_eV": 3.9, "stable_charges": [2, 1, -1, -2, -3], "further_charges_may_be_stable": true, "transition_levels": [{"charges": "+2/+1", "above_valence_band_eV": 1.17, "below_conduction_band_eV": 2.72}, {"charges": "+1/-1", "above_valence_band_eV": 2.21, "below_conduction_band_eV": 1.69}, {"charges": "-1/-2", "above_valence_band_eV": 3.47, "below_conduction_band_eV": 0.43}, {"charges": "-2/-3", "above_valence_band_eV": 3.84, "below_conduction_band_eV": 0.05}]}, "structure": {"cell": {"a": 13.834, "b": 6.854, "c": 9.838, "beta": 125.85}, "sites": [["Al", "4c", 0.25, 0.25, 0], ["V", "4e", 0, 0.4858, 0.25], ["V", "8f", 0.1248, 0.1031, 0.1823], ["O", "4a", 0, 0, 0], ["O", "8f", 0.0734, 0.3337, 0.1939], ["O", "8f", 0.1033, 0.3762, 0.9076], ["O", "8f", 0.1693, 0.0355, 0.8476], ["O", "8f", 0.2333, 0.1294, 0.1586]], "relaxed_in": "r²SCAN", "starting_structure": "a calculated one from the Alexandria database"}, "ground_state": {"method": "r²SCAN", "program": "our DFT code", "energy_above_hull_meV_per_atom": 7, "magnetic_order": "none"}, "notes_on_the_results": {"notes": ["Charges from +3 to −5 were calculated, in a supercell of 78 atoms whose images lie 9.8 Å apart. There, at one mean-value k-point, away from Γ, VASP relaxed 76 defect structures with PBEsol, and then, with r²SCAN, the best at each charge that the defect held. A relaxation stops, often at its first step in the second functional, once it is predicted to gain under 4 meV more in the first or 8 meV in the second, and that gain is counted. One that runs out of steps may have up to 50 meV left. The size correction (after Kumagai and Oba) uses a static permittivity of 8.2 to 9.3 by axis. Of two sites it is on the one that is lowest at a charge of −5, by 0.07 eV in PBEsol. Its other charges were started only there, and on another site its levels may differ.", "As the Fermi level rises through the gap, the defect's charge goes from +2 to +1, then −1, then −2, then −3. (+2/+1) lies 1.17 eV above the valence-band top and 2.72 eV below the conduction-band bottom. (+1/−1) lies 2.21 eV above the valence-band top and 1.69 eV below the conduction-band bottom. It takes more than one electron at once (negative U), and there the charge 0 lies 0.69 eV higher. (−1/−2) lies 3.47 eV above the valence-band top and 0.43 eV below the conduction-band bottom. (−2/−3) lies 3.84 eV above the valence-band top and 0.05 eV below the conduction-band bottom.", "Counting from the valence-band top, the study from r²SCAN's energies, in the same gap, has (+2/+1) at 1.05 eV; (+1/−1) at 2.17 eV; (−1/−2) at 3.23 eV; (−2/−3) at 3.63 eV.", "At a charge of −3, one O atom nearby moves 2.4 Å, and then has 1 O at 1.41 Å. At a charge of −2, with one unpaired electron and 90% of the atoms' spin on two O, one O atom nearby moves 2.2 Å, and then has 1 O at 1.33 Å. At a charge of −1, with two unpaired electrons and 98% of the atoms' spin on two O, one O atom nearby moves 1.9 Å, into the empty site, and then has 1 O at 1.21 Å, while one other O atom moves 1.0 Å away from the site. At a charge of +1, with two unpaired electrons and 99% of the atoms' spin on two O, one O atom nearby moves 1.4 Å, and then has 1 O at 1.21 Å, while 4 other O atoms move 0.8 to 1.4 Å, and 4 atoms have between them formed 2 O–O bonds of 1.21 to 1.41 Å. At a charge of +2, with three unpaired electrons and 93% of the atoms' spin on four O, one O atom nearby moves 1.5 Å, and then has 1 O at 1.32 Å, while 3 other O atoms move 0.9 to 1.4 Å, and 4 atoms have between them formed 2 O–O bonds of 1.22 to 1.32 Å.", "At a charge of −2, HSE06 leaves a force of 1.2 eV/Å, net of any in the perfect cell, on an atom, so that state might gain up to some tenths of an eV by relaxing.", "At a charge of +3, +1, −1 and −3 at least one starting structure didn't settle, or rearranged the whole cell, and is left out. At a charge of −3 or above, the vacancy's holes can bond the anions around it in many ways. So further starting structures brought those anions together, or moved one towards the empty site. The most promising new structures, if any, were also relaxed in r²SCAN, and count where it finds them clearly lower. A still lower one isn't ruled out. That near the conduction-band bottom, and at so high a charge, (−2/−3) may not lie in the gap at all, given the error of the correction for the cell's size.", "The study in r²SCAN has these doubts, which the hybrid hasn't tested. With the Fermi level at the conduction-band bottom, Al on V's site and a distant vacancy of Al together cost 2.5 eV less, so there this vacancy may turn into such a pair.", "In r²SCAN another spin lay about as low at a charge of +2. The hybrid wasn't run with that spin, so such a charge may be more stable than it seems here.", "In the study in r²SCAN, the last electron at a charge of −3 is bound hardly more deeply, if at all, than one that traps itself in the perfect crystal, which gains 0.41 eV with its self-interaction avoided. So it may belong or pass to the host, and that charge may not be stable. In such a compound of V, HSE06's gap may be too wide as well as too narrow, and the levels' depths err with it."], "on_the_method": {"known_error": "This sort of defect wasn't checked systematically, but donors' levels deeper than 0.1 eV were 0.3 eV from measured ones on average, and anion vacancies' 0.5 eV."}}, "run_times": {"this_property": ["Our DFT code, r²SCAN single point (26 atoms, 30 k-points): 6 s on 4 vCPUs (AMD EPYC 9R45).", "Our DFT code, HSE06 single point with band energies (26 atoms, 30 k-points, bands at 2 k-points): 2.6 min on 16 vCPUs (AMD EPYC).", "Our DFT code, r²SCAN single point with band energies (26 atoms, 60 k-points, bands at 4 k-points): 9 s on 16 vCPUs (AMD EPYC).", "Our DFT code, r²SCAN DFPT Γ-point phonons, permittivity and Born charges with their ground state (26 atoms, 45 k-points, further k-points of its own for the field's response): 61 s on 16 vCPUs (AMD EPYC).", "pydefect, finite-size charge corrections, 89 runs: 1 to 4 s each on 4 vCPUs, summing to 3.9 min.", "Its runs, timed or not, include those on the perfect crystal, and the semilocal search for the defect's structures."]}}